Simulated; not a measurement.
{"formula": "Zr2MnZn6", "space_group": "P-3m1", "property": "Bader charges", "method": {"name": "r²SCAN, with Bader's analysis of the density", "program": "our DFT code", "known_error": "In our tests on over 100 crystals, our DFT code's and VASP's mean charges of an element differed by 0.01 e in the median, and by about 0.3 e at most, in perchlorates, where our DFT code's match a calculation with all the electrons."}, "notes": ["A Bader charge is not an oxidation state: in a salt it's usually smaller, and in an alloy it also counts how the atoms share the space.", "Our own script averages the atoms' charges, and gives any maximum of the density on a bond between two like atoms of a non-metal or metalloid to those atoms.", "Electrons between the atoms, as in an electride, count as an atom's unless the density has a maximum there.", "The remaining notes are on the crystal's structure and ground state.", "r²SCAN can give a metal moments that are too large, or that the real one lacks, and can choose the wrong order."], "caution": "The crystal's structure or ground state is in some doubt; see the notes after the results.", "structure": {"cell": {"a": 5.478, "c": 5.551}, "sites": [["Zr", "2d", "1/3", "2/3", 0.1364], ["Mn", "1a", 0, 0, 0], ["Zn", "6i", 0.1789, 0.8211, 0.6686]], "relaxed_in": "r²SCAN", "starting_structure": "a calculated one from the Alexandria database"}, "values": {"mean_charges_e": {"Zr": 1.42, "Mn": 0.16, "Zn": -0.5}, "mean_basin_volumes_Å3": {"Zr": 16.1, "Mn": 14.3, "Zn": 16.3}}, "ground_state": {"method": "r²SCAN", "program": "our DFT code", "energy_above_hull_meV_per_atom": 50, "magnetic_order": "antiferromagnetic"}, "notes_on_the_results": {"notes": ["The remaining notes are on the crystal's structure and ground state.", "A non-collinear magnetic order, of which none was calculated, is likely to be lower.", "In its magnetic order, a distortion strains the crystal by up to 0.5% and shifts atoms by up to 0.01 Å, which is averaged out in the structure that is given."]}, "run_times": {"this_property": ["Our DFT code, r²SCAN single point with Bader charges (18 atoms, 360 k-points, spin-polarised): 69 s on 16 vCPUs (Intel Xeon)."]}}